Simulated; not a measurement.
{"formula": "Ta5Rh", "space_group": "C2/m", "property": "relaxed structure and formation energy", "method": {"name": "r²SCAN", "program": "dft", "known_error": "On alloys and other crystals with few anions or none in our tests, it missed measured formation enthalpies by 0.05 eV per atom and volumes by 1.5% on average. Its competing phases and elements may have used one too. Put on one zero, their energies agreed within 0.13 meV per atom in nine of ten, but about one magnetic run in fifty ended in another state."}, "notes": ["A learned potential took the relaxation's first steps, and DFT finished it. No distortion of lower symmetry was looked for, except any that an order of spins or orbitals brings, so the crystal may be unstable against one.", "The values with spin–orbit coupling rest on a further run, with no atom moved. All the others leave it out.", "The hull is built from a list of measured and predicted phases of these elements, in the same method. Most of those were relaxed by a learned potential and then loosely by DFT, which in a few left the potential's cell as it was.", "In our tests the cohesive energies of 22 transition metals missed by 0.4 eV per atom on average, and a compound carries its elements' errors in proportion.", "The states at the Fermi level are averaged over about 0.1 eV.", "A label such as Ta1 counts that element's sites, in the structure's order.", "The formation energy is relative to bcc Ta and fcc Rh.", "Our list of phases has no other structure of this formula, so none was compared."], "values": {"formation_energy_eV_per_atom": -0.247, "energy_above_hull_meV_per_atom": 0, "cohesive_energy_eV_per_atom": 7.78, "band_gap_eV": 0.0, "states_at_fermi_level_per_eV_per_atom": 0.55, "unenhanced_sommerfeld_coefficient_mJ_per_K2_per_mol_of_atoms": 1.3, "density_g_per_cm3": 16.22, "volume_Å3_per_atom": 17.2, "magnetic_order": "none", "formation_energy_with_spin_orbit_eV_per_atom": -0.25, "band_gap_with_spin_orbit_eV": 0.0, "states_at_fermi_level_with_spin_orbit_per_eV_per_atom": 0.56, "dimensions_of_bonding": 3, "is_polar": false, "nearest_neighbours_Å": {"Ta–Rh": 2.79, "Ta–Ta": 2.8}, "neighbours": {"Ta1": "12 Ta (8 at 2.80 to 2.82 and 4 at 3.26 to 3.30 Å) and 2 Rh at 3.22 Å", "Ta2": "2 Rh at 2.79 Å and 12 Ta (6 at 2.82 to 2.84 and 6 at 3.20 to 3.30 Å)", "Ta3": "11 Ta (6 at 2.80 to 2.84 and 5 at 3.20 to 3.30 Å) and 3 Rh (2 at 2.81 and 1 at 3.25 Å)", "Rh": "12 Ta (8 at 2.79 to 2.81 and 4 at 3.22 to 3.25 Å)"}, "shortest_distances_of_other_pairs_Å": {"Rh–Rh": 3.3}, "lowest_mixture_of_other_formulas": [{"formula": "Ta3Rh", "space_group": "Pm-3n", "share_of_atoms": 0.667, "formation_energy_eV_per_atom": -0.364, "structure_is_by_analogy": true}, {"formula": "Ta", "space_group": "P-42_1m", "share_of_atoms": 0.333, "formation_energy_eV_per_atom": -0.01, "lies_below_the_elements_reference": true, "structure_is_from": "the Materials Project"}], "energy_above_that_mixture_meV_per_atom": -1}, "structure": {"cell": {"a": 10.27, "b": 3.301, "c": 6.435, "beta": 108.91}, "sites": [["Ta", "2a", 0, 0, 0], ["Ta", "4i", 0.3351, 0, 0.1692], ["Ta", "4i", 0.3347, 0, 0.6658], ["Rh", "2c", 0, 0, 0.5]], "relaxed_in": "r²SCAN", "before_relaxation": {"source": "a calculated one from the Alexandria database", "space_group": "C2/m", "cell": {"a": 10.324, "b": 3.322, "c": 6.468, "beta": 108.79}, "sites": [["Ta", "2a", 0, 0, 0], ["Ta", "4i", 0.3347, 0, 0.1687], ["Ta", "4i", 0.3347, 0, 0.666], ["Rh", "2c", 0, 0, 0.5]]}}, "notes_on_the_results": {"notes": ["The relaxed crystal is itself among the listed phases, one from Alexandria.", "No lower state came from starting with parallel spins."]}, "run_times": {"relaxation_and_ground_state": ["The learned potential PET-MAD, first guess at the structure, which DFT may not use (6 atoms): 10 s on 4 vCPUs (Intel Xeon).", "r²SCAN single point, 5 runs (6 atoms): from 9 s (392 k-points, light settings) to 18 s (972 k-points) on 4 vCPUs (AMD EPYC), summing to 62 s.", "r²SCAN relaxation (6 atoms, 432 k-points, 6 steps): 7 s on 16 vCPUs (AMD EPYC).", "r²SCAN single point with band energies (6 atoms, 480 k-points, bands at 577 k-points): 9 s on 16 vCPUs (AMD EPYC).", "r²SCAN single point with density of states (6 atoms, 225 k-points, 1,800-point k-mesh for the density of states): 6 s on 16 vCPUs (AMD EPYC).", "r²SCAN+SOC single point with density of states (6 atoms, 225 k-points, 1,800-point k-mesh for the density of states): 21 s on 16 vCPUs (AMD EPYC).", "Together these used 16 vCPU-minutes."]}}